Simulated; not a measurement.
{"formula": "Cs2NaInBr4", "space_group": "P2/m", "property": "orbital make-up of the electronic states", "method": {"name": "r²SCAN+rVV10, with Löwdin's projections of the states", "program": "our DFT code", "known_error": "In our tests on 61 crystals, our DFT code and VASP agreed within 0.05 eV on a centre and 1 point on a share nine times in ten, but another choice of orbitals often changes a share by 10 to 60% of itself, and typically moves a centre by 0.1 eV, or by 0.3 for an early metal's d and 0.7 for a metal's p."}, "notes": ["Our DFT code projects the states on free atoms' orbitals, made orthogonal by Löwdin's method, and our own script averages over energy, so counts and shares are approximate.", "A shell's centre is the mean energy of the middle 80% of its filled states, over all its element's atoms, and its marks are the means around their 10% and 90% points. Its count includes its share of the bonds, so a formally empty shell has one too.", "Energies are from the valence-band top, and states are counted down to −17 eV. A shell may have gaps between its marks, so its centre is a mean and needn't be a level. Weight in a distant band can pull a mark far out, and the centre too.", "The shares of the highest filled and the lowest empty state are means over any states that are degenerate with them. Those within 0.3 eV can differ, since a flatter band nearby can outweigh that state.", "The rest of the states lies in shells that aren't named, such as most elements' outer s, or in no orbital, as between the atoms. Most metals' empty p shells aren't projected on, so their neighbours' counts and shares take in part of that weight.", "The empty d shell of Cs isn't projected on, so the other atoms' shares take in part of that weight.", "These states are calculated without spin–orbit coupling, which would split Br 4p, Cs 5p and In 5p.", "The remaining notes are on the crystal's structure and ground state.", "The gap of a halide in r²SCAN+rVV10 is typically 25 to 35% too narrow, by our tests."], "structure": {"cell": {"a": 8.284, "b": 4.707, "c": 8.266, "beta": 108.73}, "sites": [["Cs", "1a", 0, 0, 0], ["Cs", "1e", 0.5, 0.5, 0], ["Na", "1f", 0, 0.5, 0.5], ["In", "1g", 0.5, 0, 0.5], ["Br", "2m", 0.2221, 0, 0.7065], ["Br", "2n", 0.2445, 0.5, 0.2888]], "relaxed_in": "r²SCAN+rVV10", "starting_structure": "a calculated one from the Alexandria database"}, "values": {"filled_shells": {"Cs 5p": {"electrons_per_atom": 6.0, "centre_eV": -8.09, "lower_mark_eV": -8.4, "upper_mark_eV": -7.8}, "In 5s": {"electrons_per_atom": 1.9, "centre_eV": -2.34, "lower_mark_eV": -4.2, "upper_mark_eV": -0.1}, "In 5p": {"electrons_per_atom": 0.9, "centre_eV": null, "lower_mark_eV": null, "upper_mark_eV": -2.2}, "Br 4p": {"electrons_per_atom": 5.7, "centre_eV": -2.18, "lower_mark_eV": -3.0, "upper_mark_eV": -1.6}}, "shares_within_0.3_eV_of_the_valence_band_top_percent": {"Br 4p": 52, "In 5s": 45, "the rest": 4}, "shares_within_0.3_eV_of_the_conduction_band_bottom_percent": {"In 5p": 60, "Br 4p": 8, "the rest": 32}, "shares_of_the_highest_filled_state_percent": {"Br 4p": 53, "In 5s": 45, "the rest": 2}, "shares_of_the_lowest_empty_state_percent": {"In 5p": 59, "Br 4p": 7, "the rest": 34}}, "ground_state": {"method": "r²SCAN+rVV10", "program": "our DFT code", "energy_above_hull_meV_per_atom": 86, "magnetic_order": "none"}, "notes_on_the_results": {"notes": ["Part of In 5p lies far down, among the s bands, which pull its lower mark down to −14.4 eV, and can pull its centre too, which comes out at −4.23 eV, so neither is given as a value.", "The highest energy at which Cs 5p holds most of the states is −7.77 eV, and the next band begins 3.50 eV above that."]}, "run_times": {"this_property": ["Our DFT code, r²SCAN+rVV10 single point with density of states (8 atoms, 96 k-points, 588-point k-mesh for the density of states): 21 s on 16 vCPUs (Intel Xeon)."]}}